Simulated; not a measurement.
{"formula": "SrRhGa11", "space_group": "C2/m", "property": "relaxed structure and formation energy", "method": {"name": "r²SCAN", "program": "dft", "known_error": "On alloys and other crystals with few anions or none in our tests, it missed measured formation enthalpies by 0.05 eV per atom and volumes by 1.5% on average. Its competing phases and elements may have used any of our builds. Put on one zero, their energies agreed within 0.13 meV per atom in nine of ten, but about one magnetic run in fifty ended in another state."}, "notes": ["A learned potential took the relaxation's first steps, and DFT finished it. No distortion of lower symmetry was looked for, except any that an order of spins or orbitals brings, so the crystal may be unstable against one.", "The hull is built from a list of measured and predicted phases of these elements, in the same method. Most of those were relaxed by a learned potential and then loosely by DFT, which in a few left the potential's cell as it was.", "In our tests the cohesive energies of 22 transition metals missed by 0.4 eV per atom on average, and a compound carries its elements' errors in proportion.", "The states at the Fermi level are averaged over about 0.1 eV.", "A label such as Ga1 counts that element's sites, in the structure's order.", "The formation energy is relative to fcc Sr (ferromagnetic in r²SCAN, unlike the real metal; the moments lower that metal by about 8 meV per Sr atom), fcc Rh and α-Ga.", "Our list of phases has no other structure of this formula, so none was compared."], "values": {"formation_energy_eV_per_atom": -0.191, "energy_above_hull_meV_per_atom": 141, "cohesive_energy_eV_per_atom": 3.15, "band_gap_eV": 0.0, "states_at_fermi_level_per_eV_per_atom": 0.33, "unenhanced_sommerfeld_coefficient_mJ_per_K2_per_mol_of_atoms": 0.78, "density_g_per_cm3": 6.61, "volume_Å3_per_atom": 18.51, "magnetic_order": "none", "dimensions_of_bonding": 3, "is_polar": false, "nearest_neighbours_Å": {"Ga–Ga": 2.58, "Rh–Ga": 2.58, "Sr–Ga": 3.32}, "neighbours": {"Sr": "16 Ga at 3.32 to 3.55 Å", "Rh": "10 Ga (2 at 2.58, 4 at 2.64 and 4 at 2.70 Å)", "Ga1": "2 Rh at 2.58 Å and 8 Ga (4 at 2.71 and 4 at 2.72 Å)", "Ga2": "10 Ga at 2.58 to 3.32 Å and 2 Sr at 3.32 Å [distorted icosahedron]", "Ga3": "1 Rh at 2.70 Å, 8 Ga at 2.72 to 3.00 Å and 2 Sr at 3.44 and 3.53 Å", "Ga4": "1 Rh at 2.64 Å, 12 Ga at 2.71 to 3.36 Å and 1 Sr at 3.55 Å"}, "lowest_mixture_of_other_formulas": [{"formula": "Rh4Ga21", "space_group": "Cmce", "share_of_atoms": 0.481, "formation_energy_eV_per_atom": -0.308, "structure_is_from": "the Materials Project"}, {"formula": "SrGa4", "space_group": "I4/mmm", "share_of_atoms": 0.385, "formation_energy_eV_per_atom": -0.479, "structure_is_from": "the Materials Project"}, {"formula": "Ga", "share_of_atoms": 0.135}], "energy_above_that_mixture_meV_per_atom": 141}, "structure": {"cell": {"a": 5.152, "b": 12.232, "c": 8.007, "beta": 107.52}, "sites": [["Sr", "2a", 0, 0, 0], ["Rh", "2d", 0, 0.5, 0.5], ["Ga", "2c", 0, 0, 0.5], ["Ga", "4e", 0.25, 0.25, 0], ["Ga", "8j", 0.1277, 0.3855, 0.2469], ["Ga", "8j", 0.204, 0.1741, 0.3715]], "relaxed_in": "r²SCAN", "before_relaxation": {"source": "a calculated one from the Alexandria database", "space_group": "C2/m", "cell": {"a": 5.171, "b": 12.482, "c": 8.106, "beta": 107.87}, "sites": [["Sr", "2a", 0, 0, 0], ["Rh", "2d", 0, 0.5, 0.5], ["Ga", "2c", 0, 0, 0.5], ["Ga", "4e", 0.25, 0.25, 0], ["Ga", "8j", 0.1223, 0.3892, 0.2391], ["Ga", "8j", 0.2008, 0.175, 0.3681]]}}, "notes_on_the_results": {"notes": ["No moments survive from a start with parallel spins."]}, "run_times": {"relaxation_and_ground_state": ["The learned potential PET-MAD, first guess at the structure, which DFT may not use (13 atoms): 8 s on 4 vCPUs (AMD EPYC).", "r²SCAN single point, 2 runs (13 atoms): 30 s (45 k-points, spin-polarised) and 32 s (160 k-points, light settings) on 4 vCPUs (Intel Xeon).", "r²SCAN single point, 2 runs (13 atoms): 15 s (160 k-points, spin-polarised, light settings) and 17 s (360 k-points) on 16 vCPUs (Intel Xeon).", "r²SCAN relaxation (13 atoms, 192 k-points, 7 steps): 16 s on 16 vCPUs (AMD EPYC).", "r²SCAN single point with band energies (13 atoms, 192 k-points, bands at 294 k-points): 27 s on 16 vCPUs (Intel Xeon).", "Together these used 25 vCPU-minutes."]}}